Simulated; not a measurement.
{"formula": "Y6PtCu2", "space_group": "Immm", "property": "orbital make-up of the electronic states", "method": {"name": "r²SCAN, with Löwdin's projections of the states", "program": "our DFT code", "known_error": "In our tests on 61 crystals, our DFT code and VASP agreed within 0.05 eV on a centre and 1 point on a share nine times in ten, but another choice of orbitals often changes a share by 10 to 60% of itself, and typically moves a centre by 0.1 eV, or by 0.3 for an early metal's d and 0.7 for a metal's p."}, "notes": ["Our DFT code projects the states on free atoms' orbitals, made orthogonal by Löwdin's method, and our own script averages over energy, so counts and shares are approximate.", "A shell's centre is the mean energy of the middle 80% of its filled states, over all its element's atoms, and its marks are the means around their 10% and 90% points. Its count includes its share of the bonds, so a formally empty shell has one too.", "Energies are from the Fermi level, and states are counted down to −12 eV, or −17 for Y 4d. A shell may have gaps between its marks, so its centre is a mean and needn't be a level. Weight in a distant band can pull a mark far out, and the centre too.", "Densities of states are of both spins, and are converged to about 5%, except beside narrow peaks and in dips. Those at the Fermi level are averaged over about 0.1 eV, so beside a steep edge they take in its tail.", "The rest of the states lies in shells that aren't named, such as most elements' outer s, or in no orbital, as between the atoms. Most metals' empty p shells aren't projected on, so their neighbours' counts and shares take in part of that weight.", "The d shell of Y is wide enough to take in part of the neighbours' states, so its weight in the filled states and at the Fermi level can be too high.", "These states are calculated without spin–orbit coupling, which would split Pt 5d."], "values": {"filled_shells": {"Y 4d": {"electrons_per_atom": 2.1, "centre_eV": -1.54, "lower_mark_eV": -3.9, "upper_mark_eV": -0.2}, "Pt 5d": {"electrons_per_atom": 8.9, "centre_eV": -3.48, "lower_mark_eV": -3.9, "upper_mark_eV": -2.8}, "Cu 3d": {"electrons_per_atom": 9.7, "centre_eV": -3.42, "lower_mark_eV": -3.9, "upper_mark_eV": -2.9}}, "states_at_the_fermi_level_per_eV_per_atom": 0.86, "mean_states_per_eV_per_atom_in_ranges_from_the_fermi_level": {"−1.5 to 0 eV": 0.74, "−0.3 to 0 eV": 0.87, "0 to 0.3 eV": 0.8, "0 to 1.5 eV": 1.11}, "shares_at_the_fermi_level_percent": {"Y 4d": 72, "Pt 5d": 2, "Cu 3d": 2, "the rest": 24}, "states_at_the_fermi_level_per_eV_per_atom_of_its_element": {"Y 4d": 0.92, "Pt 5d": 0.18, "Cu 3d": 0.085}}, "structure": {"cell": {"a": 9.656, "b": 9.616, "c": 9.615}, "sites": [["Y", "8l", 0, 0.3004, 0.3285], ["Y", "8m", 0.1836, 0, 0.255], ["Y", "8n", 0.1756, 0.2627, 0], ["Pt", "2a", 0, 0, 0], ["Pt", "2c", 0.5, 0.5, 0], ["Cu", "4e", 0.3539, 0, 0], ["Cu", "4j", 0.5, 0, 0.3809]], "relaxed_in": "r²SCAN", "starting_structure": "a calculated one from the Alexandria database"}, "ground_state": {"method": "r²SCAN", "program": "our DFT code", "energy_above_hull_meV_per_atom": 55, "magnetic_order": "none"}, "notes_on_the_results": {"notes": ["Within 1.5 eV of the Fermi level the density of states, per eV and atom and averaged over about 0.1 eV, is highest (1.73) at +1.00 eV. Within 1.5 eV of the Fermi level it is lowest (0.38) at −1.40 eV."]}, "run_times": {"this_property": ["Our DFT code, r²SCAN single point with density of states (18 atoms, 6×6×6 k-mesh, 10×10×10 k-mesh for the density of states): 91 s on 16 vCPUs (Intel Xeon)."]}}